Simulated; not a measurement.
{"formula": "SiO2", "space_group": "P4_32_12", "property": "lattice thermal conductivity", "of": {"temperature_K": 300}, "method": {"name": "harmonic phonons by finite displacements in r²SCAN", "program": "Our DFT code for the forces and phonopy 4.13 for the interpolation, with our own scripts for the force constants and sums", "known_error": "In our tests of r²SCAN, 11 of 136 crystals with a measured structure had an imaginary mode, and in 7 crystals whose lowest mode was at 20i to 73i cm⁻¹, VASP's lay within 9 cm⁻¹ of it."}, "notes": ["The remaining notes are on the crystal's structure and ground state.", "A real form can lie above another if it is made at high pressure or temperature. DFT can also misrank two forms, as r²SCAN puts rutile above anatase, and hcp Co above bcc.", "The gap in r²SCAN is typically 20 to 30% too narrow, by our tests."], "caution": "Some of these results are doubtful; see the notes after them.", "structure": {"cell": {"a": 7.527, "c": 8.645}, "sites": [["Si", "4a", 0.085, 0.085, 0], ["Si", "8b", 0.1194, 0.6749, 0.999], ["O", "8b", 0.0576, 0.3753, 0.404], ["O", "8b", 0.1191, 0.8836, 0.4521], ["O", "8b", 0.1359, 0.2057, 0.1469]], "relaxed_in": "r²SCAN", "starting_structure": "a measured one from the Crystallography Open Database"}, "values": {"conductivity_W_per_m_K": null}, "ground_state": {"method": "r²SCAN", "program": "our DFT code", "energy_above_hull_meV_per_atom": 11, "magnetic_order": "none"}, "notes_on_the_results": {"notes": ["No conductivity was calculated, since the Boltzmann equation needs every phonon to be real.", "There are imaginary modes at 5 of the 6 wavevectors that were calculated. The lowest calculated mode is 41i cm⁻¹ at X. It has 88% of its kinetic energy on O and 12% on Si. O moves furthest. So the crystal would distort at 0 K, unless zero-point motion prevents it. Heat can make such a structure stable, which harmonic phonons can't show.", "The remaining notes are on the crystal's structure and ground state.", "The crystal lies 11 meV per atom above another structure of this formula, a measured one (COD 9005017) in space group P3_221."]}, "run_times": {"this_property": ["Our DFT code, r²SCAN single point (36 atoms, 32 k-points): 15 s on 4 vCPUs (AMD EPYC).", "Our DFT code, r²SCAN single point, 124 runs: from 11 s (36 atoms, 32 k-points) to 87 s (72 atoms, 16 k-points) on 16 vCPUs, summing to 69 min.", "Our DFT code, r²SCAN DFPT permittivity and Born charges with their ground state (36 atoms, 3×3×3 k-mesh): 66 s on 16 vCPUs (AMD EPYC).", "phonopy, phonon spectrum and thermal properties from given force constants (36 atoms): 5 s on 4 vCPUs (AMD EPYC).", "phonopy, phonon density of states from given force constants (36 atoms): 2 s on 4 vCPUs (AMD EPYC).", "Together these used 19 vCPU-hours."]}}